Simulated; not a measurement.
{"formula": "Nb2RhAl3", "space_group": "P6_3/mmc", "property": "surface energy and work function", "of": {"face": "(1 0 -1 1)", "termination": "half a plane of Rh, with 2 Al at 0.32 Å beneath it as cut"}, "method": {"name": "r²SCAN on a slab", "program": "dft", "known_error": "In our r²SCAN tests, work functions were 0.2 eV too low on average and up to 0.7 (37 faces of 16 crystals), and five elements' mean surface energies within 21% of measurement; compounds' are untested."}, "notes": ["The surface stress is rough: in our test on one face of a metal, it went from 0.8 to 1.9 N/m with the mesh and the thickness.", "The cut leaves half of one plane on each side, and a face that ends in a whole plane can have very different values.", "The slab is bare and stoichiometric. A learned potential (PET-OMat) chose its cut and starting positions, from which r²SCAN relaxed it. A reconstruction may have been missed, and no other thickness was tried."], "structure": {"cell": {"a": 5.203, "c": 7.885}, "sites": [["Nb", "4f", "1/3", "2/3", 0.0724], ["Rh", "2a", 0, 0, 0], ["Al", "6h", 0.8307, 0.6614, 0.25]], "relaxed_in": "r²SCAN", "starting_structure": "a calculated one from the Open Quantum Materials Database", "slab": {"atoms": 72, "thickness_A": 11.7, "surface_cell": {"a": 9.45, "b": 10.41, "gamma": 106.0}}}, "values": {"surface_energy_J_per_m2": 2.38, "work_function_eV": 4.32, "tensile_surface_stress_averaged_over_directions_N_per_m": 2.5, "outer_atoms_move_out_from_slab_middle_A": {"Rh": -0.37}}, "ground_state": {"method": "r²SCAN", "program": "dft", "energy_above_hull_meV_per_atom": 0, "magnetic_order": "none"}, "notes_on_the_results": {"notes": ["The cut breaks 29.6 Nb–Al (2.94 to 2.95 Å), 10.6 Nb–Rh (3.06 Å), 8.5 Al–Al (2.56 Å), 6.3 Nb–Nb (3.21 Å) and 6.3 Rh–Al (2.49 Å) bonds per nm², for the two new faces together.", "Another cut of this face gives 2.39 J/m², as the mean of its two sides."]}, "run_times": {"this_property": ["The learned potential PET-OMat, first guess at the structure, which DFT may not use (12 atoms): 11 s on 4 vCPUs (AMD EPYC).", "The learned potential PET-OMat, screening and relaxations of candidate slabs, 3 runs (at most 112 atoms): from 61 s (1 face) to 4.2 min (12 faces) on 16 vCPUs (AMD EPYC), summing to 6.4 min.", "r²SCAN relaxation in a fixed cell, 6 runs (cell with vacuum): from 12 s (24 atoms, 49 k-points, 6 steps) to 1.9 min (36 atoms, 28 k-points, 7 steps) on 16 vCPUs, summing to 6.6 min.", "r²SCAN single point, 9 runs: from 12 s (24 atoms, 121 k-points, cell with vacuum) to 4.5 min (72 atoms, 36 k-points, cell with vacuum) on 16 vCPUs, summing to 11 min.", "r²SCAN single point, 2 runs (12 atoms): 28 s (1,089 k-points) and 2.7 min (1,122 k-points) on 4 vCPUs (Intel Xeon).", "Together these used 6.5 vCPU-hours.", "These runs were for 6 cuts of its faces together."]}}